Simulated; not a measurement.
{"formula": "TiCoSi", "space_group": "P-62m", "property": "magnetic moments under pressure", "method": {"name": "r²SCAN, from cells of slightly less and more volume with the shape and atoms relaxed, at 0 K", "program": "dft", "known_error": "In our tests of r²SCAN on three strongly magnetic metals, the net moment's fall with pressure was within 12% of the measured one in two of them, but three times too small in YFe₂, and in 29 crystals whose d ln m/d ln V was 1 or more, another meta-GGA found no magnetic order in half, and typically differed by a factor of two in the rest."}, "notes": ["The remaining notes are on the crystal's structure and ground state.", "A real form can lie above another if it is made at high pressure or temperature. DFT can also misrank two forms, as r²SCAN puts rutile above anatase, and hcp Co above bcc.", "r²SCAN puts the magnetic metals Cr, Fe and Co too low in energy beside many of their compounds, so one that has been made can seem unstable, most of all where that element is among its competing phases.", "r²SCAN can give a metal moments that are too large, or that the real one lacks, and can choose the wrong order."], "caution": "The crystal's structure or ground state is in some doubt; see the notes after the results.", "structure": {"cell": {"a": 6.059, "c": 3.635}, "sites": [["Ti", "3f", 0.4316, 0, 0], ["Co", "3g", 0.7545, 0, 0.5], ["Si", "1a", 0, 0, 0], ["Si", "2d", "1/3", "2/3", 0.5]], "relaxed_in": "r²SCAN", "starting_structure": "a calculated one from the Materials Project"}, "values": {"log_moment_slope_with_log_volume": 4.02, "hydrostatic_bulk_modulus_GPa": 181}, "ground_state": {"method": "r²SCAN", "program": "dft", "energy_above_hull_meV_per_atom": 22, "magnetic_order": "antiferromagnetic"}, "notes_on_the_results": {"notes": ["With 2% less and more volume (steps of 0.02 in ln V), and the shape and atoms relaxed, in the same magnetic order, the pressure changes by +3.76 and −3.46 GPa, which is a bulk modulus of 181 GPa. Each 1% of volume changes a by 0.39% and c by 0.22%.", "The integral of the spin density's size, which is 0.39 μB per atom, changes by −8.51% when squeezed and by +7.58% when stretched, so d ln m/d ln V is 4.02.", "The remaining notes are on the crystal's structure and ground state.", "The crystal lies 22 meV per atom above another structure of this formula, one from the Materials Project in space group Pnma."]}, "run_times": {"this_property": ["r²SCAN relaxation in a fixed cell, 7 runs (18 atoms, 448 k-points, spin-polarised): from 33 s (1 step) to 87 s (4 steps) on 16 vCPUs (AMD EPYC), summing to 6.3 min."]}}